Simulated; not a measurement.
{"formula": "NaBi3O4Cl2", "space_group": "Amm2", "property": "refractive index and optical absorption", "method": {"name": "r²SCAN by independent particles, moved to HSE06's gap, without excitons, local fields, phonons or spin–orbit coupling", "program": "dft", "known_error": "In our tests on 54 crystals with direct gaps over 1.2 eV, it missed the refractive index measured below the gap by 3% on average, while Abbe numbers were about a quarter too high, and absorption near the edge was often only half the measured."}, "notes": ["If p, d or f levels of Bi form a band edge, spin–orbit coupling mixes them, which can brighten a weak or forbidden transition, though not one that parity forbids, and can shrink the spread between polarisations.", "The onsets share the error of HSE06's gap. In our tests on 56 compounds of Tl, Pb or Bi, HSE06 without spin–orbit coupling missed the measured gap by 0.5 eV on average, and was usually too wide.", "Coordinates of k are in the reciprocal axes of the conventional cell.", "The remaining notes are on the crystal's structure and ground state.", "With spin–orbit coupling a gap in r²SCAN is usually too narrow, so it needn't be nearer the real one than the gap without."], "caution": "Some of these results are doubtful; see the notes after them.", "structure": {"cell": {"a": 5.503, "b": 5.513, "c": 12.218}, "sites": [["Na", "2a", 0, 0, 0], ["Bi", "2a", 0, 0, 0.3071], ["Bi", "2b", 0.5, 0, 0.492], ["Bi", "2b", 0.5, 0, 0.808], ["O", "8f", 0.2572, 0.2419, 0.3969], ["Cl", "2a", 0, 0, 0.6522], ["Cl", "2b", 0.5, 0, 0.1423]], "relaxed_in": "r²SCAN", "starting_structure": "a calculated one from the Materials Project"}, "values": {"refractive_index_at_long_wavelengths": 2.15, "electronic_permittivity": 4.61, "refractive_index_at_589_nm": 2.22, "refractive_index_at_589_nm_by_polarisation": {"along a": 2.26, "along b": 2.27, "along c": 2.13}, "birefringence_at_long_wavelengths": 0.121, "birefringence_at_589_nm": 0.134, "abbe_number": 22, "onset_of_direct_absorption_at_1_per_μm_eV": 3.91, "onset_above_band_gap_eV": 0.38, "onset_of_direct_absorption_at_10_per_μm_eV": 4.62, "direct_absorption_at_589_nm_per_μm": 0, "efficiency_of_an_ideal_solar_cell_0.5_μm_thick_by_direct_absorption_percent": 0.1}, "ground_state": {"method": "r²SCAN", "program": "dft", "energy_above_hull_meV_per_atom": 0, "magnetic_order": "none"}, "notes_on_the_results": {"notes": ["Every transition is moved up by 0.65 eV, which makes the least direct gap 3.78 eV, as in HSE06. The band gap in HSE06 is 3.53 eV, and without phonons nothing is absorbed between the two.", "The transition across r²SCAN's least direct gap, at the zone-boundary point k = (0, 0, 1), is forbidden or nearly so: its Kane energy 2|p|²/m is under 0.01 eV. The first transition at that point whose mean Kane energy is 1 eV or more lies 0.98 eV higher.", "Some polarisation reaches 1 per μm at 3.86 eV, and at 4.14 eV all of them do, a spread of 0.28 eV. By axis, it is first reached at 4.14 eV along a, 4.07 eV along b and 3.86 eV along c.", "Up to 11 eV, the mean ε₂, smoothed by 0.1 eV, has peaks of 7.8 at 6.4 eV and 7.0 at 8.1 eV.", "Spin–orbit coupling, which is left out, narrows the least direct gap by 0.25 eV, and may move the onsets by as much. A solar cell's efficiency could be far from this one.", "The remaining notes are on the crystal's structure and ground state.", "Without spin–orbit coupling, a wide gap in r²SCAN of an oxide of Bi is typically within about 10% of the measured edge of absorption."]}, "run_times": {"this_property": ["HSE06 single point with band energies (10 atoms, 48 k-points, bands at 5 k-points): 57 s on 16 vCPUs (Intel Xeon).", "r²SCAN single point with independent-particle optics (10 atoms, 96 k-points, 48-point k-mesh for the optics, 83 bands, k·p interpolation between the k-points): 63 s on 4 vCPUs (Intel Xeon).", "r²SCAN single point with independent-particle optics (10 atoms, 96 k-points, 1 k-point for the optics, 19 empty bands): 26 s on 4 vCPUs (Intel Xeon).", "Together these used 21 vCPU-minutes."]}}